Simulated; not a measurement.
{"formula": "LiHgO", "space_group": "C2/m", "property": "band gap", "method": {"name": "HSE06, without phonons or spin–orbit coupling, but for the values that name the coupling", "program": "dft", "known_error": "In our tests on 150 semiconductors to which it gave 1 to 4 eV, HSE06 missed the measured gap by 0.3 eV on average, and was up to about 1 eV too narrow in ionic ones."}, "notes": ["HSE06's band edges were sought on its k-mesh, at points where the ground state's bands lie at or near their edges, and where its own levels pointed to a narrower gap. So a place that symmetry doesn't fix is usually taken from those bands, and is only rough.", "The change that spin–orbit coupling makes to the gap is from HSE06 made self-consistent with it.", "Coordinates of k are in the reciprocal axes of the conventional cell."], "caution": "The crystal's structure or ground state is in some doubt; see the notes after the results.", "structure": {"cell": {"a": 11.035, "b": 3.31, "c": 5.183, "beta": 116.11}, "sites": [["Li", "4i", 0.1739, 0, 0.4981], ["Hg", "4i", 0.4076, 0, 0.0895], ["O", "4i", 0.2874, 0, 0.3061]], "relaxed_in": "r²SCAN+rVV10", "starting_structure": "a calculated one from the Open Quantum Materials Database"}, "values": {"band_gap_eV": 2.28, "gap_type": "indirect", "valence_top_at": "near k = (1, 0.37, 0)", "conduction_bottom_at": "zone-boundary point k = (0, 0, 0.5)", "least_direct_gap_eV": 2.62, "least_direct_gap_at": "near k = (0, 0.51, 0)", "band_gap_with_spin_orbit_eV": 2.29, "least_direct_gap_with_spin_orbit_eV": 2.59}, "ground_state": {"method": "r²SCAN+rVV10", "program": "dft", "energy_above_hull_meV_per_atom": 124, "band_gap_eV": 1.77, "band_gap_with_spin_orbit_eV": 1.76, "magnetic_order": "none"}, "notes_on_the_results": {"notes": ["The remaining notes are on the crystal's structure and ground state.", "The crystal's relaxation moved far from the starting structure."]}, "run_times": {"this_property": ["HSE06 single point with band energies, 2 runs (6 atoms): 7 s (50 k-points, bands at 2 k-points) and 10 s (135 k-points, bands at 8 k-points) on 16 vCPUs.", "HSE06+SOC single point with band energies (6 atoms, 50 k-points, bands at 2 k-points): 36 s on 16 vCPUs (Intel Xeon).", "Together these used 14 vCPU-minutes."]}}